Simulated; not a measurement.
{"series": "Rh adatoms at steps of Ti", "what_changes": "the step", "about": "These values are gathered from the members' own records, and the series may have further members that aren't given here. A pair of members is compared in the methods that have both. The methods disagree on it if two put it in opposite orders, each by more than any stated margin, and it's otherwise too close to tell if one is within that margin. Signs are counted likewise. A percentage is null where the mean size is within the margin. Agreement between methods doesn't show that they're right.", "quantities": [{"quantity": "barrier for hopping along the step's foot, in eV", "methods_and_checks": ["Plane-wave PAW in the DFT code. Sites and paths were searched on a learned potential that was corrected to each member's first method, and were converged in every semilocal one, while any hybrid's values are single points. The steps lie only four to six rows apart, and wider terraces weren't tried. That, the slab's thinness and its k-mesh can each move a small value by a large part of itself. A barrier for hopping is the highest saddle on the lowest route that was found from the adatom's lowest site to a copy of it, less that site's energy. Against 5 measured barriers along steps, r²SCAN+rVV10's median error is 35% (0.27 eV), and against 10 measured Ehrlich–Schwoebel barriers it is 0.15 eV (120% of their mean size), with 0.68 eV the worst. PBEsol's are 39% and 136%, and RPBE's 30% and 98%. Always guessing the median measured value would err by 18% and 0.05 eV (44%), so both miss our marks. It was noticed afterwards that one measured descent probably counts from a trap at the step's brink. Counted so, r²SCAN+rVV10's median error falls to 0.10 eV (85%), which still misses. Real steps have kinks, at which descent can be easier."], "members": [{"member": "a B step (with a triangular microfacet) of Ti(0001)", "note": "Its own record lists a doubt.", "r²SCAN+rVV10": 0.135, "RPBE": 0.097}, {"member": "an A step (with a square microfacet) of Ti(0001)", "note": "Its own record lists a doubt.", "r²SCAN+rVV10": 0.503, "RPBE": 0.388}], "agreement": {"margin": 0.02, "all methods": {"on_each_member's_sign": {"agree": 2, "disagree": 0}, "on_each_pair's_order": {"agree": 1, "disagree": 0}}}}, {"quantity": "Ehrlich–Schwoebel barrier, by a hop, in eV"}, {"quantity": "Ehrlich–Schwoebel barrier, by exchange, in eV"}, {"quantity": "energy at the step's foot, from the terrace, in eV", "methods_and_checks": ["Plane-wave PAW in the DFT code. Sites and paths were searched on a learned potential that was corrected to each member's first method, and were converged in every semilocal one, while any hybrid's values are single points. The steps lie only four to six rows apart, and wider terraces weren't tried. That, the slab's thinness and its k-mesh can each move a small value by a large part of itself. It is negative where the step's foot binds the adatom more strongly than the terrace does. It wasn't checked against measurements."], "members": [{"member": "a B step (with a triangular microfacet) of Ti(0001)", "note": "Its own record lists a doubt.", "RPBE": -0.305}, {"member": "an A step (with a square microfacet) of Ti(0001)", "note": "Its own record lists a doubt.", "RPBE": -0.502}], "agreement": {"margin": 0.02}}, {"quantity": "adsorption energy at the step's foot, in eV", "methods_and_checks": ["Plane-wave PAW in the DFT code. Sites and paths were searched on a learned potential that was corrected to each member's first method, and were converged in every semilocal one, while any hybrid's values are single points. The steps lie only four to six rows apart, and wider terraces weren't tried. That, the slab's thinness and its k-mesh can each move a small value by a large part of itself. An adsorption energy is from the clean slab and the free atom, and is negative where the atom binds. Against 26 measured adsorption energies of metal atoms, nearly all on metals, r²SCAN+rVV10's median error is 26% (0.53 eV; always guessing the measured median gives 15%), and it binds too strongly in 21. That misses our mark of 10%."], "members": [{"member": "a B step (with a triangular microfacet) of Ti(0001)", "note": "Its own record lists a doubt.", "r²SCAN+rVV10": -7.142, "RPBE": -6.462}, {"member": "an A step (with a square microfacet) of Ti(0001)", "note": "Its own record lists a doubt.", "r²SCAN+rVV10": -7.245, "RPBE": -6.624}], "agreement": {"margin": 0.02, "all methods": {"on_each_member's_sign": {"agree": 2, "disagree": 0}, "on_each_pair's_order": {"agree": 1, "disagree": 0}}}}]}